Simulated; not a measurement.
{"formula": "CaPtInSn", "space_group": "Amm2", "property": "orbital make-up of the electronic states", "method": {"name": "r²SCAN, with Löwdin's projections of the states", "program": "our DFT code", "known_error": "In our tests on 61 crystals, our DFT code and VASP agreed within 0.05 eV on a centre and 1 point on a share nine times in ten, but another choice of orbitals often changes a share by 10 to 60% of itself, and typically moves a centre by 0.1 eV, or by 0.3 for an early metal's d and 0.7 for a metal's p."}, "notes": ["Our DFT code projects the states on free atoms' orbitals, made orthogonal by Löwdin's method, and our own script averages over energy, so counts and shares are approximate.", "A shell's centre is the mean energy of the middle 80% of its filled states, over all its element's atoms, and its marks are the means around their 10% and 90% points. Its count includes its share of the bonds, so a formally empty shell has one too.", "Energies are from the Fermi level, and states are counted down to −12 eV, or −17 for In 5s, In 5p, Sn 5s and Sn 5p. A shell may have gaps between its marks, so its centre is a mean and needn't be a level. Weight in a distant band can pull a mark far out, and the centre too.", "Densities of states are of both spins, and are converged to about 5%, except beside narrow peaks and in dips. Those at the Fermi level are averaged over about 0.1 eV, so beside a steep edge they take in its tail.", "The rest of the states lies in shells that aren't named, such as most elements' outer s, or in no orbital, as between the atoms. Most metals' empty p shells aren't projected on, so their neighbours' counts and shares take in part of that weight.", "The empty d shell of Ca is projected on for the shares, and not for the counts.", "The d shell of Ca is wide enough to take in part of the neighbours' states, so its weight at the Fermi level can be too high.", "These states are calculated without spin–orbit coupling, which would split In 5p, Pt 5d and Sn 5p."], "values": {"filled_shells": {"Pt 5d": {"electrons_per_atom": 9.1, "centre_eV": -3.61, "lower_mark_eV": -5.0, "upper_mark_eV": -2.2}, "In 5s": {"electrons_per_atom": 1.3, "centre_eV": -5.93, "lower_mark_eV": -8.7, "upper_mark_eV": -1.7}, "In 5p": {"electrons_per_atom": 2.4, "centre_eV": -3.13, "lower_mark_eV": -7.5, "upper_mark_eV": -0.6}, "Sn 5s": {"electrons_per_atom": 1.5, "centre_eV": -7.74, "lower_mark_eV": -9.9, "upper_mark_eV": -2.4}, "Sn 5p": {"electrons_per_atom": 3.0, "centre_eV": -3.26, "lower_mark_eV": -6.7, "upper_mark_eV": -0.7}}, "states_at_the_fermi_level_per_eV_per_atom": 0.3, "mean_states_per_eV_per_atom_in_ranges_from_the_fermi_level": {"−1.5 to 0 eV": 0.41, "−0.3 to 0 eV": 0.31, "0 to 0.3 eV": 0.31, "0 to 1.5 eV": 0.32}, "shares_at_the_fermi_level_percent": {"In 5p": 24, "Ca 3d": 23, "Sn 5p": 23, "Pt 5d": 12, "In 5s": 4, "Sn 5s": 4, "the rest": 11}, "states_at_the_fermi_level_per_eV_per_atom_of_its_element": {"Ca 3d": 0.27, "Pt 5d": 0.14, "In 5s": 0.05, "In 5p": 0.29, "Sn 5s": 0.043, "Sn 5p": 0.27}}, "structure": {"cell": {"a": 7.6, "b": 4.411, "c": 10.807}, "sites": [["Ca", "2a", 0, 0, 0], ["Ca", "2b", 0.5, 0, 0.1395], ["Pt", "2a", 0, 0, 0.2806], ["Pt", "2b", 0.5, 0, 0.8571], ["In", "4c", 0.2997, 0, 0.4297], ["Sn", "4c", 0.2023, 0, 0.7125]], "relaxed_in": "r²SCAN", "starting_structure": "a calculated one from the Open Quantum Materials Database"}, "ground_state": {"method": "r²SCAN", "program": "our DFT code", "energy_above_hull_meV_per_atom": 0, "magnetic_order": "none"}, "notes_on_the_results": {"notes": ["Within 1.5 eV of the Fermi level the density of states, per eV and atom and averaged over about 0.1 eV, is highest (0.56) at −1.45 eV. Within 1.5 eV of the Fermi level it is lowest (0.26) at +0.50 eV."]}, "run_times": {"this_property": ["Our DFT code, r²SCAN single point with density of states, 2 runs (8 atoms, 405 k-points, 2,304-point k-mesh for the density of states): 43 to 47 s each on 16 vCPUs (AMD EPYC).", "Of these, the runs added for the analysis of the shells (methods run: r²SCAN) used 13 vCPU-minutes.", "Of these, the runs added for the analysis of the Fermi level (methods run: r²SCAN) used 11 vCPU-minutes.", "A calculation may also rest on runs that weren't added for it."]}}